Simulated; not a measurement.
{"formula": "Ge8Se7S", "space_group": "P-1", "property": "lattice thermal conductivity", "of": {"temperature_K": 300}, "method": {"name": "the phonons' Boltzmann equation with three-phonon, four-phonon and isotope scattering, and wave-like tunnelling between branches, on forces from r²SCAN+rVV10", "program": "The DFT code, phono3py 4.13 and FourPhonon 1.3, with our own scripts for the force constants", "known_error": "In our test of r²SCAN+rVV10 near 300 K on 14 crystals of layers or chains, and none of molecules, it was typically a factor of 1.4 from the measured value, and mostly too high."}, "notes": ["The conductivity is the ordered model's. Scattering by disorder is left out, so the disordered alloy's may be several times lower, above all where it mixes unlike masses.", "The conductivity is a mean over directions, for the perfect lattice as it is at 0 K, whether or not that survives to this temperature.", "The force constants were fitted to the forces in 142 randomly displaced supercells, with Born charges found by perturbation theory with r²SCAN.", "Across weak bonds the value is the least sure: in three layered crystals, other random supercells moved it by 11 to 24%, and the ratio of the best direction to the worst by up to 37%.", "The strongest bonds set the cubic forces' share, which says little of a loosely held atom.", "The carriers' medians are weighted by the heat that each mode carries, and that of the free path needn't be the product of the other two. These medians follow whichever modes still carry the heat, so more scattering can raise them.", "The carriers' speed along a direction is only its part that way, and the figures that name no direction are of the mean.", "Branches are counted from the lowest at each wavevector.", "The phonons' mesh has 125 wavevectors, and a listed mode's share of the heat is that of all its equivalent wavevectors together. The modes nearest Γ also stand for the longer waves that the mesh misses, so their shares, and those of the lowest frequencies, depend on the mesh.", "Tunnelling between branches is in the conductivity, and is left out of the shares of the heat and of the medians.", "The grains' walls are taken to scatter every phonon. The values by axis within one grain have the bulk crystal's tunnelling.", "This cell is nearly made up of copies of a smaller one, whose branches it folds together, so tunnelling's share isn't settled. In our test, on structures that a learned potential relaxed and with its forces, practically pure MgO, Si and AlN in cells of 16 to 64 atoms got 11 to 25% less conductivity than in their own cells, and up to 22% of it counted as tunnelling, against under 1%.", "Wavevectors q are in the reciprocal axes of the conventional cell."], "caution": "The crystal's structure or ground state is in some doubt; see the notes after the results.", "structure": {"cell": {"a": 8.805, "b": 8.805, "c": 11.539, "alpha": 73.81, "beta": 73.65, "gamma": 62.17}, "sites": [["Ge", "2i", 0.088, 0.2162, 0.1227], ["Ge", "2i", 0.0898, 0.4721, 0.6256], ["Ge", "2i", 0.1533, 0.0244, 0.8768], ["Ge", "2i", 0.1587, 0.7781, 0.3762], ["Ge", "2i", 0.3332, 0.7267, 0.6297], ["Ge", "2i", 0.3495, 0.4641, 0.1214], ["Ge", "2i", 0.4004, 0.2845, 0.8785], ["Ge", "2i", 0.409, 0.0274, 0.3754], ["Se", "2i", 0.0305, 0.5211, 0.1459], ["Se", "2i", 0.1023, 0.0964, 0.3512], ["Se", "2i", 0.1471, 0.1537, 0.6481], ["Se", "2i", 0.2808, 0.7701, 0.1469], ["Se", "2i", 0.358, 0.3437, 0.3496], ["Se", "2i", 0.3936, 0.4076, 0.6505], ["Se", "2i", 0.4698, 0.9778, 0.8529], ["S", "2i", 0.2156, 0.7361, 0.8467]], "relaxed_in": "r²SCAN+rVV10", "starting_structure": "an ordered model of a disordered alloy, made by putting other elements into a structure from the Materials Project or the Crystallography Open Database and relaxing it with the learned potential PET-OMat"}, "values": {"conductivity_W_per_m_K": 3.7, "conductivity_by_axis_W_per_m_K": {"a": 5.7, "b": 5.7, "c": 2.0}, "principal_conductivities_W_per_m_K": [1.5, 3.0, 6.7], "isotopically_pure_conductivity_W_per_m_K": 3.9, "conductivity_in_100_nm_grains_W_per_m_K": 2.6, "conductivity_by_axis_within_one_100_nm_grain_W_per_m_K": {"a": 4.2, "b": 4.2, "c": 1.3}, "frequency_below_which_heat_is_carried_in_100_nm_grains_cm-1": {"50%": 45, "90%": 91}, "percent_of_heat_by_the_lowest_three_branches_in_100_nm_grains": 39, "lattice_thermal_diffusivity_mm2_per_s": 2.2, "isochoric_heat_capacity_MJ_per_m3_K": 1.7, "heat_carriers": {"median_free_path_nm": 35, "median_speed_km_per_s": 1.7, "median_lifetime_ps": 19, "percent_of_heat_capacity_that_carries_half_the_heat": 1.8}, "heat_carriers_along_the_best_direction": {"median_speed_km_per_s": 1.5, "median_lifetime_ps": 18, "percent_of_heat_capacity_that_carries_half_the_heat": 1.6}, "heat_carriers_along_the_worst_direction": {"median_speed_km_per_s": 1.2, "median_lifetime_ps": 33, "percent_of_heat_capacity_that_carries_half_the_heat": 0.26}, "frequency_below_which_heat_is_carried_cm-1": {"50%": 40, "90%": 86}, "percent_of_heat_by_frequency_cm-1": {"0 to 20": 13, "20 to 30": 10, "30 to 40": 28, "40 to 50": 15, "50 to 60": 11, "60 to 70": 6, "70 to 80": 5, "80 to 90": 4, "90 to 100": 4, "over 100": 5}, "percent_of_heat_by_branch": {"1": 17, "2": 15, "3": 17, "4": 8, "5": 6, "6": 2, "7 to 96": 36}, "modes_that_carry_the_most_heat": [{"branch": 3, "at": "q = (1/5, 0, 0)", "equivalent_wavevectors": 2, "frequency_cm-1": 32, "speed_km_per_s": 3.6, "lifetime_ps": 33, "percent_of_heat": 2.3}, {"branch": 3, "at": "q = (0, 1/5, 0)", "equivalent_wavevectors": 2, "frequency_cm-1": 32, "speed_km_per_s": 3.6, "lifetime_ps": 30, "percent_of_heat": 2.1}, {"branch": 3, "at": "q = (0, 0, 1/5)", "equivalent_wavevectors": 2, "frequency_cm-1": 18, "speed_km_per_s": 2.9, "lifetime_ps": 68, "percent_of_heat": 2.0}, {"branch": 3, "at": "q = (1/5, 0, 1/5)", "equivalent_wavevectors": 2, "frequency_cm-1": 33, "speed_km_per_s": 3.2, "lifetime_ps": 32, "percent_of_heat": 1.5}, {"branch": 3, "at": "q = (1/5, 1/5, 1/5)", "equivalent_wavevectors": 2, "frequency_cm-1": 36, "speed_km_per_s": 3.3, "lifetime_ps": 26, "percent_of_heat": 1.5}, {"branch": 3, "at": "q = (0, 1/5, 1/5)", "equivalent_wavevectors": 2, "frequency_cm-1": 33, "speed_km_per_s": 3.2, "lifetime_ps": 28, "percent_of_heat": 1.3}, {"branch": 3, "at": "q = (1/5, 1/5, 0)", "equivalent_wavevectors": 2, "frequency_cm-1": 37, "speed_km_per_s": 3.2, "lifetime_ps": 26, "percent_of_heat": 1.3}, {"branch": 1, "at": "q = (0, 1/5, 0)", "equivalent_wavevectors": 2, "frequency_cm-1": 14, "speed_km_per_s": 1.7, "lifetime_ps": 83, "percent_of_heat": 1.3}], "heat_capacity_weighted_anharmonic_linewidth_percent_of_frequency": 0.9, "cubic_forces_at_classical_thermal_displacements_percent_of_harmonic": 19, "four_phonon_percent_of_heat_carrying_phonons_scattering": 10, "tunnelling_percent_of_conductivity": null}, "ground_state": {"method": "r²SCAN+rVV10", "program": "dft", "energy_above_hull_meV_per_atom": 30, "magnetic_order": "none"}, "notes_on_the_results": {"notes": ["The direction of the lowest principal value lies 1° from the normal to a and b.", "The conductivity would be 11% higher without four-phonon scattering, and 2% lower in the relaxation-time approximation.", "Our own correction for the longest sound waves, which phono3py's mesh samples poorly, gives 12% of the conductivity.", "Tunnelling isn't calculated again for the mean values without four-phonon scattering, with one isotope of each element and in grains, but is held at 0.25 W/(m K).", "By the fitted force constants, the lowest optical mode at Γ is 35 cm⁻¹, with 52% of its kinetic energy on Ge and 46% on Se; and the lowest mode of the waves that double the cell, at q = (0, 0, 1/2), is 24 cm⁻¹, with 50% of its kinetic energy on Ge and 47% on Se. Under 40 cm⁻¹ the fit can be off by tens of cm⁻¹, and can hide a weak instability.", "A separate calculation of its harmonic spectrum, by frozen waves, found no imaginary mode at its own wavevectors.", "The remaining notes are on the crystal's structure and ground state.", "At its size, the gap in r²SCAN+rVV10 is typically 20 to 40% too narrow, by our tests, and can be under half the real one."]}, "run_times": {"this_property": ["Drawing of randomly displaced supercells: 7 s on 4 vCPUs (AMD EPYC).", "r²SCAN+rVV10 single point, 28 runs: from 3 s (128 atoms, 2 k-points) to 5 s (160 atoms, 6 k-points) on one H100 GPU, summing to 1.9 min.", "r²SCAN+rVV10 single point, 32 runs: from 24 s (128 atoms, 2 k-points) to 2.0 min (160 atoms, 6 k-points) on 16 vCPUs, summing to 32 min.", "r²SCAN+rVV10 single point, 86 runs: from 55 s (128 atoms, 2 k-points) to 13 min (128 atoms, 4 k-points) on 4 vCPUs, summing to 4.5 h.", "r²SCAN DFPT permittivity and Born charges with their ground state (32 atoms, 48 k-points, 100-point k-mesh for the density and further k-points of its own for the field's response): 9.8 min on 32 vCPUs (AMD EPYC).", "phono3py and FourPhonon, phonon Boltzmann transport with three-phonon scattering and randomly sampled four-phonon processes, after a fit of force constants to given forces (32 atoms, 125 three-phonon q-points): 30 min on 32 vCPUs (Intel Xeon).", "Together these used 48 vCPU-hours and 1.9 min of an H100."]}}